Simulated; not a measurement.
{"formula": "La3Pd2CuIn3", "space_group": "P-62m", "property": "surface energy and work function", "of": {"face": "(1 1 -2 1)", "terminations": ["half a plane of CuIn, with 2 Pd at 1.38 Å beneath it as cut", "half a plane of CuIn, with La at 0.51 Å beneath it as cut"]}, "method": {"name": "r²SCAN on a slab", "program": "dft", "known_error": "In our r²SCAN tests, work functions were 0.2 eV too low on average and up to 0.7 (37 faces of 16 crystals), and five elements' mean surface energies within 21% of measurement; compounds' are untested."}, "notes": ["The surface stress is rough: in our test on one face of a metal, it went from 0.8 to 1.9 N/m with the mesh and the thickness.", "The cut leaves half of one plane on each side, and a face that ends in a whole plane can have very different values.", "The cut breaks 13.2 La–In (3.39 to 3.48 Å), 7.9 La–Pd (3.12 Å), 5.3 La–La (4.01 Å), 4.0 Cu–In (2.78 Å), 4.0 Pd–In (3.00 Å), 2.0 La–Cu (3.20 Å) and 1.3 In–In (3.17 Å) bonds per nm², for the two new faces together.", "The slab's two sides differ, so its energy and stress are their means, and any pair of numbers is in the order of the terminations.", "The slab is bare and stoichiometric. A learned potential (PET-OMat) chose its cut and starting positions, from which r²SCAN relaxed it, with its middle held. A reconstruction may have been missed, and no other thickness was tried."], "structure": {"cell": {"a": 7.696, "c": 4.19}, "sites": [["La", "3f", 0.416, 0, 0], ["Pd", "2d", "1/3", "2/3", 0.5], ["Cu", "1a", 0, 0, 0], ["In", "3g", 0.7623, 0, 0.5]], "relaxed_in": "r²SCAN", "starting_structure": "a calculated one from the Open Quantum Materials Database", "slab": {"atoms": 72, "thickness_A": 11.3, "surface_cell": {"a": 8.76, "b": 17.52, "gamma": 81.0}}}, "values": {"mean_surface_energy_J_per_m2": 1.02, "work_function_eV": [3.52, 3.43], "mean_tensile_surface_stress_averaged_over_directions_N_per_m": 0.9, "outer_atoms_move_out_from_slab_middle_A": [{"Cu": -0.3, "In": -0.05}, {"Cu": -0.26, "In": -0.17}]}, "ground_state": {"method": "r²SCAN", "program": "dft", "energy_above_hull_meV_per_atom": 0, "magnetic_order": "none"}, "notes_on_the_results": {"notes": ["Another cut of this face gives 0.97 J/m², as the mean of its two sides."]}, "run_times": {"this_property": ["The learned potential PET-OMat, first guess at the structure, which DFT may not use (9 atoms): 9 s on 4 vCPUs (AMD EPYC).", "The learned potential PET-OMat, screening and relaxations of candidate slabs, 3 runs (at most 112 atoms): from 28 s (1 face) to 3.1 min (10 faces) on 16 vCPUs (AMD EPYC), summing to 4.1 min.", "r²SCAN relaxation in a fixed cell, 4 runs (cell with vacuum): from 19 s (27 atoms, 25 k-points, 4 steps) to 6.7 min (72 atoms, 15 k-points, 6 steps) on 16 vCPUs (AMD EPYC), summing to 8.5 min.", "r²SCAN single point, 5 runs: from 22 s (18 atoms, 104 k-points, cell with vacuum) to 5.4 min (72 atoms, 28 k-points, cell with vacuum) on 16 vCPUs, summing to 12 min.", "r²SCAN single point, 3 runs (9 atoms): from 57 s (1,024 k-points) to 3.2 min (1,127 k-points) on 4 vCPUs (Intel Xeon), summing to 7.2 min.", "Together these used 6.9 vCPU-hours.", "These runs were for 4 cuts of its faces together."]}}